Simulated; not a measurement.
{"formula": "KGdGe2O6", "space_group": "C2/c", "property": "effective masses", "method": {"name": "r²SCAN without spin–orbit coupling or phonons, as the bare bands' conductivity masses, averaged over each edge's carriers at 300 K", "program": "The DFT code and BoltzTraP2 26.3.1", "known_error": "We have no test on magnets or on bands as narrow as its holes', whose masses depend strongly on the functional, and whose real carriers often hop as small polarons."}, "notes": ["A carrier's mass is the harmonic mean over directions.", "The distance to the next band is the least at one k-point, among the states within 0.1 eV of the edge.", "Spin–orbit coupling on its heavy atoms can change the masses markedly.", "The moments are held in their order, which a real crystal may have lost at 300 K. Another order, even of nearly the same energy, can halve or double a heavy mass.", "The remaining notes are on the crystal's structure and ground state.", "The gap in r²SCAN is typically 20 to 30% too narrow, by our tests.", "r²SCAN can choose the wrong magnetic order, or give one to a crystal that really has none."], "structure": {"cell": {"a": 10.643, "b": 10.02, "c": 5.675, "beta": 103.46}, "sites": [["K", "4e", 0, 0.1777, 0.25], ["Gd", "4e", 0, 0.6123, 0.25], ["Ge", "8f", 0.2171, 0.0855, 0.7794], ["O", "8f", 0.1148, 0.4271, 0.142], ["O", "8f", 0.1541, 0.0166, 0.0188], ["O", "8f", 0.1486, 0.2401, 0.7117]], "relaxed_in": "r²SCAN", "starting_structure": "a calculated one from the Open Quantum Materials Database"}, "values": {"electron_mass_mₑ": 0.49, "electron_masses_by_direction_mₑ": {"at 5° from c": 0.4, "at 5° from the normal to the bc plane": 0.52, "along b": 0.58}, "electron_density_of_states_mass_mₑ": 0.48, "effective_density_of_conduction_states_at_300_K_per_cm3": 8.4e+18, "conduction_bottom_at": "Γ", "distance_to_the_next_conduction_band_of_its_spin_eV": 1.0, "hole_mass_mₑ": 5.1, "hole_masses_by_direction_mₑ": {"at 10° from a": 3.4, "along b": 4.1, "at 10° from the normal to the ab plane": 20}, "hole_density_of_states_mass_mₑ": 4.7, "effective_density_of_valence_states_at_300_K_per_cm3": 2.5e+20, "valence_top_at": "Γ", "distance_to_the_next_valence_band_of_its_spin_eV": 0.09}, "ground_state": {"method": "r²SCAN", "program": "dft", "energy_above_hull_meV_per_atom": 4, "magnetic_order": "antiferromagnetic"}, "run_times": {"this_property": ["r²SCAN single point with band energies, 5 runs (20 atoms, 144 k-points, spin-polarised): from 61 s (bands at 60 k-points) to 5.3 min (bands at 320 k-points) on 16 vCPUs (Intel Xeon), summing to 14 min.", "BoltzTraP2, band interpolation and Boltzmann transport (20 atoms, 14 bands, 453 irreducible k-points): 11 s on 4 vCPUs (Intel Xeon).", "Together these used 3.8 vCPU-hours."]}}